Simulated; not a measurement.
{"formula": "Ca6Ag2Zn", "space_group": "Fmmm", "property": "relaxed structure and formation energy", "method": {"name": "r²SCAN", "program": "dft", "known_error": "On alloys and other crystals with few anions or none in our tests, it missed measured formation enthalpies by 0.05 eV per atom and volumes by 1.5% on average. Its competing phases and elements may have used any of our builds. Put on one zero, their energies agreed within 0.13 meV per atom in nine of ten, but about one magnetic run in fifty ended in another state."}, "notes": ["A learned potential took the relaxation's first steps, and DFT finished it. No distortion of lower symmetry was looked for, except any that an order of spins or orbitals brings, so the crystal may be unstable against one.", "The hull is built from a list of measured and predicted phases of these elements, in the same method. Most of those were relaxed by a learned potential and then loosely by DFT, which in a few left the potential's cell as it was.", "In our tests the cohesive energies of 22 transition metals missed by 0.4 eV per atom on average, and a compound carries its elements' errors in proportion.", "The states at the Fermi level are averaged over about 0.1 eV.", "A label such as Ca1 counts that element's sites, in the structure's order.", "The formation energy is relative to fcc Ca, fcc Ag and hcp Zn.", "Our list of phases has no other structure of this formula, so none was compared."], "values": {"formation_energy_eV_per_atom": -0.185, "energy_above_hull_meV_per_atom": 28, "cohesive_energy_eV_per_atom": 2.38, "band_gap_eV": 0.0, "states_at_fermi_level_per_eV_per_atom": 0.83, "unenhanced_sommerfeld_coefficient_mJ_per_K2_per_mol_of_atoms": 1.95, "density_g_per_cm3": 3.14, "volume_Å3_per_atom": 30.65, "magnetic_order": "none", "dimensions_of_bonding": 3, "is_polar": false, "nearest_neighbours_Å": {"Ca–Ag": 3.16, "Ca–Zn": 3.17}, "neighbours": {"Ca1": "2 Ag at 3.16 Å, 2 Zn at 3.18 Å and 9 Ca (1 at 3.57, 4 at 3.72 and 4 at 4.04 Å)", "Ca2": "1 Zn at 3.17 Å, 3 Ag (2 at 3.18 and 1 at 3.20 Å) and 9 Ca at 3.56 to 4.05 Å", "Ag": "8 Ca (2 at 3.16, 4 at 3.18 and 2 at 3.20 Å) [cube]", "Zn": "8 Ca (4 at 3.17 and 4 at 3.18 Å) [cube]"}, "shortest_distances_of_other_pairs_Å": {"Ag–Zn": 3.71, "Ag–Ag": 3.75}, "lowest_mixture_of_other_formulas": [{"formula": "Ca5Ag2Zn", "space_group": "I4/mcm", "share_of_atoms": 0.444, "formation_energy_eV_per_atom": -0.237, "structure_is_from": "Alexandria"}, {"formula": "Ca3Ag", "space_group": "Pnma", "share_of_atoms": 0.333, "formation_energy_eV_per_atom": -0.178, "structure_is_by_analogy": true}, {"formula": "Ca5AgZn2", "space_group": "I4/mcm", "share_of_atoms": 0.222, "formation_energy_eV_per_atom": -0.216, "structure_is_from": "Alexandria"}], "energy_above_that_mixture_meV_per_atom": 28}, "structure": {"cell": {"a": 5.267, "b": 13.275, "c": 15.78}, "sites": [["Ca", "8h", 0, 0.3655, 0], ["Ca", "16m", 0, 0.1342, 0.1664], ["Ag", "8i", 0, 0, 0.3347], ["Zn", "4a", 0, 0, 0]], "relaxed_in": "r²SCAN", "before_relaxation": {"source": "a calculated one from the Alexandria database", "space_group": "Fmmm", "cell": {"a": 5.287, "b": 13.172, "c": 15.908}, "sites": [["Ca", "8h", 0, 0.3631, 0], ["Ca", "16m", 0, 0.1366, 0.1664], ["Ag", "8i", 0, 0, 0.3345], ["Zn", "4a", 0, 0, 0]]}}, "notes_on_the_results": {"notes": ["No lower state came from starting with parallel spins. The first, coarse run had moments, which died in the relaxation."]}, "run_times": {"relaxation_and_ground_state": ["The learned potential PET-MAD, first guess at the structure, which DFT may not use (9 atoms): 10 s on 4 vCPUs (AMD EPYC).", "r²SCAN single point, 4 runs (9 atoms): from 10 s (160 k-points, light settings) to 29 s (160 k-points, spin-polarised, light settings) on 4 vCPUs (AMD EPYC), summing to 81 s.", "r²SCAN relaxation, 3 runs (9 atoms): from 15 s (320 k-points, 4 steps) to 26 s (160 k-points, spin-polarised, 5 steps) on 16 vCPUs (AMD EPYC), summing to 66 s.", "r²SCAN single point with band energies (9 atoms, 192 k-points, bands at 186 k-points): 13 s on 16 vCPUs (AMD EPYC).", "Together these used 27 vCPU-minutes."]}}